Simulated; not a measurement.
{"formula": "Cd3ZnSe4", "space_group": "P-43m", "property": "point defect", "of": {"defect": "Se on Cd's site"}, "method": {"name": "HSE06 supercell at one k-point, with the atoms held where r²SCAN+rVV10 left them after a search in PBEsol, and corrected for its size", "program": "VASP 6.6.1, with our DFT code for the band gap and the permittivities, and pydefect 0.10.1 for the correction", "known_error": "This sort of defect wasn't checked systematically, but donors' levels deeper than 0.1 eV were 0.3 eV from measured ones on average, and anion vacancies' 0.5 eV."}, "notes": ["Charges from +4 to −2 were calculated, in a supercell of 48 atoms whose images lie 10.4 Å apart. There, at one mean-value k-point, away from Γ, VASP relaxed 25 defect structures with PBEsol, and then, with r²SCAN+rVV10, the best at each charge that the defect held. A relaxation stops, often at its first step in the second functional, once it is predicted to gain under 4 meV more in the first or 8 meV in the second, and that gain is counted. One that runs out of steps may have up to 50 meV left. The size correction (after Kumagai and Oba) uses a static permittivity of 9.8.", "The remaining notes are on the crystal's structure and ground state.", "The gap in r²SCAN+rVV10 is typically 20 to 30% too narrow, by our tests."], "caution": "Some of these results are doubtful; see the notes after them.", "values": {"host_band_gap_eV": 1.7, "stable_charges": [2, 1, 0], "transition_levels": [{"charges": "+2/+1", "above_valence_band_eV": 0.18, "below_conduction_band_eV": 1.52}, {"charges": "+1/0", "above_valence_band_eV": 0.5, "below_conduction_band_eV": 1.2}]}, "structure": {"cell": {"a": 5.984}, "sites": [["Cd", "3c", 0, 0.5, 0.5], ["Zn", "1a", 0, 0, 0], ["Se", "4e", 0.2376, 0.2376, 0.2376]], "relaxed_in": "r²SCAN+rVV10", "starting_structure": "a calculated one from the Materials Project"}, "ground_state": {"method": "r²SCAN+rVV10", "program": "our DFT code", "energy_above_hull_meV_per_atom": 9, "magnetic_order": "none"}, "notes_on_the_results": {"notes": ["VASP then ran HSE06 on five of the defect's structures and on the perfect cell, with the atoms held. Those are the states that were stable in r²SCAN or might become so, and the hybrid hasn't tested any other charge. The valence-band top is the perfect cell's highest level, moved by r²SCAN's step from its k-point to the true top, and the gap of 1.7 eV is HSE06's by our DFT code.", "As the Fermi level rises through the gap, the defect's charge goes from +2 to +1, then 0. (+2/+1) lies 0.18 eV above the valence-band top and 1.52 eV below the conduction-band bottom. (+1/0) lies 0.50 eV above the valence-band top and 1.20 eV below the conduction-band bottom. No negative state was found to be stable in the gap (though the crossing (0/−2) lies only 0.01 eV inside the conduction band).", "Counting from the valence-band top, the study from r²SCAN+rVV10's energies, in the same gap, has (+2/+1) at 0.16 eV; (+1/0) at 0.51 eV; (0/−2) at 1.56 eV.", "At a charge of +2, it has 4 Se at 2.60 Å, where Cd had 4 Se at 2.64 Å. At a charge of +1, with one unpaired electron and 79% of the atoms' spin on two Se, it has 3 Se at 2.49 to 2.62 Å, where Cd had 4 Se at 2.64 Å (of which 1 Se is now 3.06 Å away), and lies 0.5 Å off the site. At a charge of 0, it has 3 Se at 2.47 to 2.64 Å, where Cd had 4 Se at 2.64 Å (of which 1 Se is now 3.38 Å away), and lies 0.9 Å off the site.", "That near the valence-band top, and at so high a charge, (+2/+1) may not lie in the gap at all, given the error of the correction for the cell's size.", "Places off the site weren't searched at a charge of +4, and so small an ion may lie lower at one. Only the nearest neighbours are listed, so longer bonds may be left out."]}, "run_times": {"this_property": ["Our DFT code, r²SCAN single point, 2 runs (8 atoms): 8 s (54 k-points) and 8 s (256 k-points) on 4 vCPUs (AMD EPYC).", "Our DFT code, r²SCAN single point with band energies, 3 runs (8 atoms): from 5 s (5×5×5 k-mesh, bands at 4 k-points) to 9 s (54 k-points, bands at 19 k-points) on 4 vCPUs (AMD EPYC), summing to 21 s.", "Our DFT code, HSE06 single point (8 atoms, 5×5×5 k-mesh): 32 s on 16 vCPUs (AMD EPYC).", "Our DFT code, r²SCAN DFPT Γ-point phonons, permittivity and Born charges with their ground state (8 atoms, 108 k-points, 500-point k-mesh for the density and further k-points of its own for the field's response): 44 s on 16 vCPUs (AMD EPYC).", "pydefect, finite-size charge corrections, 27 runs: 2 to 4 s each on 4 vCPUs, summing to 67 s.", "Its runs, timed or not, include those on the perfect crystal, and the semilocal search for the defect's structures."]}}